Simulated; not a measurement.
{"series": "AlN with n Mg on cation sites and n Si on cation sites, in a cell of 48 formula units, stress-free", "what_changes": "the number n", "about": "These values are gathered from the members' own records, and the series may have further members that aren't given here. A pair of members is compared in the methods that have both. The methods disagree on it if two put it in opposite orders, each by more than any stated margin, and it's otherwise too close to tell if one is within that margin. Signs are counted likewise. A percentage is null where the mean size is within the margin. Agreement between methods doesn't show that they're right.", "quantities": [{"quantity": "the rock salt phase's energy over the wurtzite phase's, in meV per formula unit", "methods_and_checks": ["DFT, from structures that the learned potential PET-MAD proposed. Each semilocal functional has its own relaxations, and any other method is a single point on those of r²SCAN+rVV10. Rock salt's cations are always quasi-random. The nearest checks against measurements follow, for r²SCAN+rVV10. The dopant's share past which rock salt is lower than wurtzite, against where it first appears in films: 33% off on 4 values (mark 25%). This missed our marks. It's 49% against 35 to 40% in AlScN, 37% against 58% in ZnMgO, and 19% against 30% in AlCrN."], "members": [{"member": "n = 0 (Al48N48)", "r²SCAN+rVV10": 300.9, "r²SCAN": 342.2, "PBEsol": 208.7, "LDA": 194.0, "HSE06": 290.4, "RPA@r²SCAN": 313.4}, {"member": "n = 2 (Al44Mg2Si2N48)", "r²SCAN+rVV10": 316.2, "r²SCAN": 357.6, "PBEsol": 222.3, "LDA": 207.1, "HSE06": 306.7}, {"member": "n = 4 (Al40Mg4Si4N48)", "r²SCAN+rVV10": 292.3, "r²SCAN": 334.1, "PBEsol": 199.1, "LDA": 182.4, "HSE06": 283.8}, {"member": "n = 6 (Al36Mg6Si6N48)", "r²SCAN+rVV10": 303.4, "r²SCAN": 345.4, "PBEsol": 208.8, "LDA": 191.0, "HSE06": 296.3}, {"member": "n = 8 (Al32Mg8Si8N48)", "r²SCAN+rVV10": 319.4, "r²SCAN": 361.7, "PBEsol": 223.3, "LDA": 204.7, "HSE06": 313.5}, {"member": "n = 12 (Al24Mg12Si12N48)", "r²SCAN+rVV10": 336.2, "r²SCAN": 378.4, "PBEsol": 238.4, "LDA": 218.7, "HSE06": 332.2}], "agreement": {"margin": 2.0, "all methods": {"on_each_member's_sign": {"agree": 6, "disagree": 0}, "on_each_pair's_order": {"agree": 13, "disagree": 2}}, "r²SCAN against r²SCAN+rVV10": {"on_each_member's_sign": {"agree": 6, "disagree": 0}, "on_each_pair's_order": {"agree": 15, "disagree": 0}, "mean_difference": 41.8, "mean_absolute_difference_as_percent_of_the_mean_size": 13.4, "mean_absolute_difference_in_changes_between_members_as_percent_of_their_mean_size": 2.6}, "PBEsol against r²SCAN+rVV10": {"on_each_member's_sign": {"agree": 6, "disagree": 0}, "on_each_pair's_order": {"agree": 13, "disagree": 0, "too_close_to_tell": 2}, "mean_difference": -94.6, "mean_absolute_difference_as_percent_of_the_mean_size": 30.4, "mean_absolute_difference_in_changes_between_members_as_percent_of_their_mean_size": 13.0}, "LDA against r²SCAN+rVV10": {"on_each_member's_sign": {"agree": 6, "disagree": 0}, "on_each_pair's_order": {"agree": 13, "disagree": 2}, "mean_difference": -112.0, "mean_absolute_difference_as_percent_of_the_mean_size": 35.9, "mean_absolute_difference_in_changes_between_members_as_percent_of_their_mean_size": 25.1}, "HSE06 against r²SCAN+rVV10": {"on_each_member's_sign": {"agree": 6, "disagree": 0}, "on_each_pair's_order": {"agree": 15, "disagree": 0}, "mean_difference": -7.58, "mean_absolute_difference_as_percent_of_the_mean_size": 2.4, "mean_absolute_difference_in_changes_between_members_as_percent_of_their_mean_size": 15.5}}}, {"quantity": "the wurtzite phase's gap, in eV", "methods_and_checks": ["DFT, from structures that the learned potential PET-MAD proposed. Each semilocal functional has its own relaxations, and any other method is a single point on those of r²SCAN+rVV10. The gap counts a defect's level. The nearest checks against measurements follow. The HSE06 gap, against AlScN, AlBN, AlYN and ZnMgO films: 12% off on 13 values (mark 10%); the changes are 39% off; 7 of 8 go the right way. This missed our marks."], "members": [{"member": "n = 0 (Al48N48)", "r²SCAN+rVV10": 4.89, "r²SCAN": 4.9, "PBEsol": 4.11, "LDA": 4.42, "HSE06": 5.63, "G₀W₀@r²SCAN": 6.42}, {"member": "n = 2 (Al44Mg2Si2N48)", "r²SCAN+rVV10": 4.62, "r²SCAN": 4.63, "PBEsol": 3.86, "LDA": 4.16, "HSE06": 5.37}, {"member": "n = 4 (Al40Mg4Si4N48)", "r²SCAN+rVV10": 4.18, "r²SCAN": 4.19, "PBEsol": 3.47, "LDA": 3.72, "HSE06": 4.96}, {"member": "n = 6 (Al36Mg6Si6N48)", "r²SCAN+rVV10": 3.6, "r²SCAN": 3.6, "PBEsol": 2.93, "LDA": 3.16, "HSE06": 4.4}, {"member": "n = 8 (Al32Mg8Si8N48)", "r²SCAN+rVV10": 3.49, "r²SCAN": 3.5, "PBEsol": 2.83, "LDA": 3.07, "HSE06": 4.29}, {"member": "n = 12 (Al24Mg12Si12N48)", "r²SCAN+rVV10": 3.37, "r²SCAN": 3.37, "PBEsol": 2.74, "LDA": 2.98, "HSE06": 4.17}], "agreement": {"margin": 0.03, "all methods": {"on_each_member's_sign": {"agree": 6, "disagree": 0}, "on_each_pair's_order": {"agree": 15, "disagree": 0}}, "r²SCAN against r²SCAN+rVV10": {"on_each_member's_sign": {"agree": 6, "disagree": 0}, "on_each_pair's_order": {"agree": 15, "disagree": 0}, "mean_difference": 0.00667, "mean_absolute_difference_as_percent_of_the_mean_size": 0.2, "mean_absolute_difference_in_changes_between_members_as_percent_of_their_mean_size": 0.7}, "PBEsol against r²SCAN+rVV10": {"on_each_member's_sign": {"agree": 6, "disagree": 0}, "on_each_pair's_order": {"agree": 15, "disagree": 0}, "mean_difference": -0.702, "mean_absolute_difference_as_percent_of_the_mean_size": 17.4, "mean_absolute_difference_in_changes_between_members_as_percent_of_their_mean_size": 9.4}, "LDA against r²SCAN+rVV10": {"on_each_member's_sign": {"agree": 6, "disagree": 0}, "on_each_pair's_order": {"agree": 15, "disagree": 0}, "mean_difference": -0.44, "mean_absolute_difference_as_percent_of_the_mean_size": 10.9, "mean_absolute_difference_in_changes_between_members_as_percent_of_their_mean_size": 4.7}, "HSE06 against r²SCAN+rVV10": {"on_each_member's_sign": {"agree": 6, "disagree": 0}, "on_each_pair's_order": {"agree": 15, "disagree": 0}, "mean_difference": 0.778, "mean_absolute_difference_as_percent_of_the_mean_size": 19.3, "mean_absolute_difference_in_changes_between_members_as_percent_of_their_mean_size": 4.1}}}, {"quantity": "the barrier to uniform reversal by the layered hexagonal structure, in meV per formula unit", "methods_and_checks": ["DFT, from structures that the learned potential PET-MAD proposed. Each semilocal functional has its own relaxations, and any other method is a single point on those of r²SCAN+rVV10. A barrier is its top over the starting state, so it leaves out the larger climb from any lower structure on the way. Barriers have no measured values. The nearest checks against measurements follow, for r²SCAN+rVV10. The steepest slope of a uniform reversal's energy against its polarisation, in stress-free cells, against alloy films' coercive fields: 4.0 times as large on 9 values (mark 50%). This missed our marks. In clamped AlScN it's 6 times. Films switch by nuclei and moving walls. That slope's relative changes, against those of coercive fields: the changes are 39% off; 12 of 14 go the right way. This met our marks."], "members": [{"member": "n = 0 (Al48N48)", "r²SCAN+rVV10": 226.2, "r²SCAN": 234.8, "PBEsol": 194.5, "LDA": 194.1, "HSE06": 223.6, "RPA@r²SCAN": 243.0}, {"member": "n = 2 (Al44Mg2Si2N48)", "r²SCAN+rVV10": 231.6, "r²SCAN": 240.5, "PBEsol": 198.8, "LDA": 197.6, "HSE06": 229.3}, {"member": "n = 4 (Al40Mg4Si4N48)", "r²SCAN+rVV10": 220.4, "r²SCAN": 229.3, "PBEsol": 187.3, "LDA": 185.3, "HSE06": 217.8}, {"member": "n = 6 (Al36Mg6Si6N48)", "r²SCAN+rVV10": 225.7, "r²SCAN": 234.9, "PBEsol": 191.4, "LDA": 188.8, "HSE06": 223.5}, {"member": "n = 8 (Al32Mg8Si8N48)", "r²SCAN+rVV10": 243.5, "r²SCAN": 253.5, "PBEsol": 207.0, "LDA": 203.5, "HSE06": 242.0}, {"member": "n = 12 (Al24Mg12Si12N48)", "r²SCAN+rVV10": 268.5, "r²SCAN": 278.8, "PBEsol": 229.0, "LDA": 224.3, "HSE06": 267.8}], "agreement": {"margin": 2.0, "all methods": {"on_each_member's_sign": {"agree": 6, "disagree": 0}, "on_each_pair's_order": {"agree": 14, "disagree": 0, "too_close_to_tell": 1}}, "r²SCAN against r²SCAN+rVV10": {"on_each_member's_sign": {"agree": 6, "disagree": 0}, "on_each_pair's_order": {"agree": 14, "disagree": 0, "too_close_to_tell": 1}, "mean_difference": 9.32, "mean_absolute_difference_as_percent_of_the_mean_size": 3.9, "mean_absolute_difference_in_changes_between_members_as_percent_of_their_mean_size": 4.0}, "PBEsol against r²SCAN+rVV10": {"on_each_member's_sign": {"agree": 6, "disagree": 0}, "on_each_pair's_order": {"agree": 14, "disagree": 0, "too_close_to_tell": 1}, "mean_difference": -34.6, "mean_absolute_difference_as_percent_of_the_mean_size": 14.7, "mean_absolute_difference_in_changes_between_members_as_percent_of_their_mean_size": 17.1}, "LDA against r²SCAN+rVV10": {"on_each_member's_sign": {"agree": 6, "disagree": 0}, "on_each_pair's_order": {"agree": 14, "disagree": 0, "too_close_to_tell": 1}, "mean_difference": -37.0, "mean_absolute_difference_as_percent_of_the_mean_size": 15.7, "mean_absolute_difference_in_changes_between_members_as_percent_of_their_mean_size": 26.8}, "HSE06 against r²SCAN+rVV10": {"on_each_member's_sign": {"agree": 6, "disagree": 0}, "on_each_pair's_order": {"agree": 14, "disagree": 0, "too_close_to_tell": 1}, "mean_difference": -1.98, "mean_absolute_difference_as_percent_of_the_mean_size": 0.8, "mean_absolute_difference_in_changes_between_members_as_percent_of_their_mean_size": 4.3}}}, {"quantity": "the barrier on the lowest free path found, in meV per formula unit", "methods_and_checks": ["DFT, from structures that the learned potential PET-MAD proposed. Each semilocal functional has its own relaxations, and any other method is a single point on those of r²SCAN+rVV10. A barrier is its top over the starting state, so it leaves out the larger climb from any lower structure on the way. On a free path the rows of atoms needn't reverse in step, so its barrier depends on the cell's size. The main method is r²SCAN+rVV10. The other methods have only the saddle that is highest in the main one. Barriers have no measured values. The nearest checks against measurements follow, for r²SCAN+rVV10. The steepest slope of a uniform reversal's energy against its polarisation, in stress-free cells, against alloy films' coercive fields: 4.0 times as large on 9 values (mark 50%). This missed our marks. In clamped AlScN it's 6 times. Films switch by nuclei and moving walls. That slope's relative changes, against those of coercive fields: the changes are 39% off; 12 of 14 go the right way. This met our marks."], "members": [{"member": "n = 0 (Al48N48)", "r²SCAN+rVV10": 95.0, "r²SCAN": 91.4, "PBEsol": 92.5, "LDA": 96.0, "HSE06": 92.0}, {"member": "n = 2 (Al44Mg2Si2N48)", "r²SCAN+rVV10": 91.5, "r²SCAN": 88.6, "PBEsol": 89.2, "LDA": 92.1, "HSE06": 89.6}, {"member": "n = 4 (Al40Mg4Si4N48)", "r²SCAN+rVV10": 86.3, "r²SCAN": 82.8, "PBEsol": 84.3, "LDA": 87.4, "HSE06": 83.2}, {"member": "n = 6 (Al36Mg6Si6N48)", "r²SCAN+rVV10": 78.2, "r²SCAN": 75.1, "PBEsol": 75.4, "LDA": 78.5, "HSE06": 75.3}, {"member": "n = 8 (Al32Mg8Si8N48)", "r²SCAN+rVV10": 83.1, "r²SCAN": 79.9, "PBEsol": 80.6, "LDA": 83.4, "HSE06": 79.9}, {"member": "n = 12 (Al24Mg12Si12N48)", "r²SCAN+rVV10": 94.9, "r²SCAN": 91.7, "PBEsol": 91.8, "LDA": 94.8, "HSE06": 92.0}], "agreement": {"margin": 2.0, "all methods": {"on_each_member's_sign": {"agree": 6, "disagree": 0}, "on_each_pair's_order": {"agree": 14, "disagree": 0, "too_close_to_tell": 1}}, "r²SCAN against r²SCAN+rVV10": {"on_each_member's_sign": {"agree": 6, "disagree": 0}, "on_each_pair's_order": {"agree": 14, "disagree": 0, "too_close_to_tell": 1}, "mean_difference": -3.25, "mean_absolute_difference_as_percent_of_the_mean_size": 3.7, "mean_absolute_difference_in_changes_between_members_as_percent_of_their_mean_size": 3.8}, "PBEsol against r²SCAN+rVV10": {"on_each_member's_sign": {"agree": 6, "disagree": 0}, "on_each_pair's_order": {"agree": 14, "disagree": 0, "too_close_to_tell": 1}, "mean_difference": -2.53, "mean_absolute_difference_as_percent_of_the_mean_size": 2.9, "mean_absolute_difference_in_changes_between_members_as_percent_of_their_mean_size": 5.6}, "LDA against r²SCAN+rVV10": {"on_each_member's_sign": {"agree": 6, "disagree": 0}, "on_each_pair's_order": {"agree": 14, "disagree": 0, "too_close_to_tell": 1}, "mean_difference": 0.533, "mean_absolute_difference_as_percent_of_the_mean_size": 0.6, "mean_absolute_difference_in_changes_between_members_as_percent_of_their_mean_size": 6.7}, "HSE06 against r²SCAN+rVV10": {"on_each_member's_sign": {"agree": 6, "disagree": 0}, "on_each_pair's_order": {"agree": 14, "disagree": 0, "too_close_to_tell": 1}, "mean_difference": -2.83, "mean_absolute_difference_as_percent_of_the_mean_size": 3.2, "mean_absolute_difference_in_changes_between_members_as_percent_of_their_mean_size": 5.8}}}, {"quantity": "the polarisation that reverses by the layered hexagonal structure, in μC/cm²", "methods_and_checks": ["DFT, from structures that the learned potential PET-MAD proposed. Each semilocal functional has its own relaxations, and any other method is a single point on those of r²SCAN+rVV10. The nearest checks against measurements follow, for r²SCAN+rVV10. The polarisation, against the remanent one of AlScN, AlBN, AlYN, AlGdN, GaScN and ZnMgO films: 7% off on 15 values (mark 10%); the changes are 37% off; 6 of 6 go the right way. This met our marks."], "members": [{"member": "n = 0 (Al48N48)", "r²SCAN+rVV10": 135.0, "r²SCAN": 134.7, "PBEsol": 133.8, "LDA": 136.0}, {"member": "n = 2 (Al44Mg2Si2N48)", "r²SCAN+rVV10": 135.0, "r²SCAN": 134.8, "PBEsol": 133.9, "LDA": 136.1}, {"member": "n = 4 (Al40Mg4Si4N48)", "r²SCAN+rVV10": 135.2, "r²SCAN": 135.0, "PBEsol": 134.0, "LDA": 136.2}, {"member": "n = 6 (Al36Mg6Si6N48)", "r²SCAN+rVV10": 134.7, "r²SCAN": 134.4, "PBEsol": 133.5, "LDA": 135.7}, {"member": "n = 8 (Al32Mg8Si8N48)", "r²SCAN+rVV10": 134.5, "r²SCAN": 134.2, "PBEsol": 133.4, "LDA": 135.6}, {"member": "n = 12 (Al24Mg12Si12N48)", "r²SCAN+rVV10": 133.4, "r²SCAN": 133.1, "PBEsol": 132.3, "LDA": 134.5}], "agreement": {"margin": 0.3, "all methods": {"on_each_member's_sign": {"agree": 6, "disagree": 0}, "on_each_pair's_order": {"agree": 9, "disagree": 0, "too_close_to_tell": 6}}, "r²SCAN against r²SCAN+rVV10": {"on_each_member's_sign": {"agree": 6, "disagree": 0}, "on_each_pair's_order": {"agree": 9, "disagree": 0, "too_close_to_tell": 6}, "mean_difference": -0.267, "mean_absolute_difference_as_percent_of_the_mean_size": 0.2, "mean_absolute_difference_in_changes_between_members_as_percent_of_their_mean_size": 7.4}, "PBEsol against r²SCAN+rVV10": {"on_each_member's_sign": {"agree": 6, "disagree": 0}, "on_each_pair's_order": {"agree": 9, "disagree": 0, "too_close_to_tell": 6}, "mean_difference": -1.15, "mean_absolute_difference_as_percent_of_the_mean_size": 0.9, "mean_absolute_difference_in_changes_between_members_as_percent_of_their_mean_size": 8.3}, "LDA against r²SCAN+rVV10": {"on_each_member's_sign": {"agree": 6, "disagree": 0}, "on_each_pair's_order": {"agree": 9, "disagree": 0, "too_close_to_tell": 6}, "mean_difference": 1.05, "mean_absolute_difference_as_percent_of_the_mean_size": 0.8, "mean_absolute_difference_in_changes_between_members_as_percent_of_their_mean_size": 8.3}}}]}